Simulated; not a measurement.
{"material": "amorphous Zn₄₇Si₂₁Sn₁₇W₁₅ oxide", "family": "amorphous oxide semiconductors", "design": {"base": "Zn", "second": "W", "second_percent": 15, "third": "Si", "third_percent": 21, "fourth": "Sn", "fourth_percent": 17}, "nominal_atomic_percent": {"O": 62.69, "Si": 7.84, "Sn": 6.34, "W": 5.6, "Zn": 17.54}, "method": "The learned potential PET-MAD-S 1.6 cooled 6 melts of about 101 atoms (starting temperature 2300 to 4000 K) at 52 to 88 K/ps, with its pressure corrected to DFT's, to 45% of their starting temperature, and then to 300 K in a few ps. r²SCAN+rVV10 then relaxed each glass's atoms and volume at 0 K. Springs kept the hot anions from pairing. So fast a quench leaves more disorder than a real glass has, and the composition may really crystallise or unmix. VASP then calculated the cells in r²SCAN+rVV10 at one k-point, without spin. A cell counts as relaxed if no force is over 0.15 eV/Å. A learned potential proposes how the ions follow a strain or a field, and directions in which it slides are pinned. That can leave one cell's modulus a fifth too high. The moduli are Voigt's averages, an upper bound. Neighbours are counted within 1.32 times the cation's usual distance to its three nearest anions, and their means are over the cations. The mean bond length averages each kind of bond's median. The formation energy is from the elements' crystals and molecules, whose runs had their own cutoff and k-meshes, with no correction. The electrons' responses are plain r²SCAN's. The spectrum is of independent electrons on a finer mesh, with the empty bands raised by HSE06's shift. Tauc's line is fitted where α is 30,000 to 200,000 per cm, and no gap is given where it ends well below the cells' lowest transitions. The index is at 633 nm, from ε∞ in a finite field, with that spectrum's dispersion.", "check_against_measurements": {"summary": "Against measurements on dense films and bulk glasses of oxides and oxynitrides, this method's mean error, and its root-mean-square error in a change, were: density 1% low and 5% (45 cases); Young's modulus 18% low and 21% (29 cases); index 1% high and 3% (34 cases); dielectric constant κ 3% low and 37% (76 cases); Tauc gap 13% low and 23% (31 cases, and 1 with no value). Over amorphous materials of all sorts, they were 1% high and 2% for 50 bond lengths, and 1% high and 13% for 53 coordination numbers. No formation energy or thermal conductivity was compared.", "properties": {"density": {"bar": "met", "least_change_taken_as_resolved": "12%"}, "Young's modulus": {"bar": "missed, with an error in a change of 21% (23% among films), against a bar of 11% and 64% for predicting no change", "least_change_taken_as_resolved": "26%"}, "refractive index": {"bar": "missed, with an error in a change of 4.1% among films, against a bar of 3.5% and 19% for predicting no change", "least_change_taken_as_resolved": "7%"}, "dielectric constant κ": {"bar": "missed, with an error in a change of 37% (45% among films), against a bar of 15% and 90% for predicting no change", "least_change_taken_as_resolved": "57%"}, "mean bond length": {"bar": "missed, with an error in a change of 2.7% among films, against a bar of 2% and 22% for predicting no change", "least_change_taken_as_resolved": "4%"}, "mean coordination number": {"bar": "missed, with an error in a change of 13% (15% among films), against a bar of 10% and 69% for predicting no change", "least_change_taken_as_resolved": "17%"}}}, "density_g_per_cm3": {"mean": 5.459, "standard_error": 0.074, "cells": 6}, "youngs_modulus_gpa": {"mean": 84.063, "standard_error": 3.608, "cells": 6}, "refractive_index": {"mean": 1.901, "standard_error": 0.019, "cells": 4}, "static_dielectric_constant": {"mean": 11.244, "standard_error": 0.78, "cells": 4}, "tauc_gap_ev": {"mean": 3.964, "standard_error": 0.097, "cells": 4}, "mean_coordination": {"mean": 4.673, "standard_error": 0.045, "cells": 6}, "mean_bond_length_angstrom": {"mean": 1.92, "standard_error": 0.005, "cells": 6}, "formation_energy_ev_per_atom": {"mean": -2.095, "standard_error": 0.005, "cells": 6}, "reuss_lower_bound_on_youngs_modulus_gpa": 75.232, "neighbours": {"O": {"Si": {"number": 0.505, "median_distance_angstrom": 1.629}, "Sn": {"number": 0.568, "median_distance_angstrom": 2.057}, "W": {"number": 0.45, "median_distance_angstrom": 1.844}, "Zn": {"number": 1.255, "median_distance_angstrom": 2.003}}, "Si": {"O": {"number": 4.0, "median_distance_angstrom": 1.629}}, "Sn": {"O": {"number": 5.684, "median_distance_angstrom": 2.057}}, "W": {"O": {"number": 5.029, "median_distance_angstrom": 1.844}}, "Zn": {"O": {"number": 4.5, "median_distance_angstrom": 2.003}}}, "spectrum": {"note": "Near and below the gap it includes the defect states that so fast a quench leaves.", "photon_energy_ev": [3.0, 3.5, 4.0, 4.5, 5.0, 5.5, 6.0, 6.5, 7.0], "epsilon_2": [0.0, 0.009, 0.078, 0.315, 0.767, 1.587, 2.358, 2.624, 2.651]}, "notes_on_the_results": {"remarks": ["HSE06's highest filled and lowest empty levels at Γ, which may be a defect's, lie 3.91, 3.14, 3.64, 3.93 eV apart in the cells. It puts the six levels on each side of the gap 1.20 eV further apart, on average, than r²SCAN does.", "Tauc's line is fitted to the cells' mean r²SCAN spectrum of independent electrons, raised by that much, where α is 30,000 to 200,000 cm⁻¹. α first reaches 10,000 cm⁻¹ at 4.10 eV and 100,000 cm⁻¹ at 5.10 eV.", "The cells' own indices are 1.956, 1.894, 1.887, 1.867, and those cells' mean density is 5.479 g/cm³."]}, "run_times": ["melt and quench on the learned potential PET-MAD-S 1.6 (with VASP's single points, to correct its pressure), 6 runs (99 to 102 atoms): 2,474 to 6,279 s each on 16 vCPUs (AMD EPYC).", "r²SCAN+rVV10 relaxation in VASP, 6 runs (99 to 102 atoms): 1,682 to 8,445 s each on 16 vCPUs (AMD EPYC, Intel Xeon).", "r²SCAN response to a field in VASP, 4 runs (99 to 102 atoms): 2,449 to 4,119 s each on 16 vCPUs (AMD EPYC, Intel Xeon).", "r²SCAN+rVV10 force constants in VASP, 4 runs (99 to 102 atoms): 1,853 to 2,140 s each on 16 vCPUs (AMD EPYC, Intel Xeon).", "r²SCAN+rVV10 elastic constants in VASP, 6 runs (99 to 102 atoms): 2,310 to 4,096 s each on 16 vCPUs (AMD EPYC, Intel Xeon).", "HSE06 levels in VASP, 4 runs (99 to 102 atoms): 252 to 373 s each on 16 vCPUs (AMD EPYC, Intel Xeon).", "r²SCAN optical spectrum in VASP, 4 runs (99 to 102 atoms): 1,080 to 2,328 s each on 16 vCPUs (AMD EPYC, Intel Xeon)."]}